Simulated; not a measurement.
{"formula": "SrAcOsO6", "space_group": "P-31c", "property": "magnetic ground state among collinear orders", "method": {"name": "r²SCAN", "program": "dft", "known_error": "On oxides and halides that come out as metals without a U in our tests, it told rightly whether a magnet has a net moment or is an antiferromagnet in 25 of 44, and gave moments to 32 of 38 that have no magnetic order."}, "notes": ["The moments are spins alone, and a site's is that within a sphere whose radius is about 0.4 of its atom's shortest bond. That holds only a third to three quarters of a 4d or 5d ion's spin.", "The values with spin–orbit coupling rest on a further run, with no atom moved and the spins started along c. All the others leave it out.", "The polarisation is averaged over about 0.1 eV.", "Without a U, r²SCAN can turn an insulating oxide or halide with moments into a metal.", "The magnetic orders were compared without spin–orbit coupling, which is strong on Os, and can change which is lowest.", "r²SCAN can give a metal moments that are too large, or that the real one lacks, and can choose the wrong order."], "caution": "Some of these results are doubtful; see the notes after them.", "structure": {"cell": {"a": 5.964, "c": 9.061}, "sites": [["Sr", "2b", 0, 0, 0], ["Ac", "2c", "1/3", "2/3", 0.25], ["Os", "2d", "2/3", "1/3", 0.25], ["O", "12i", 0.074, 0.4009, 0.634]], "relaxed_in": "r²SCAN", "starting_structure": "a calculated one from the Alexandria database"}, "values": {"magnetic_order": "ferromagnetic", "kind_of_order_is_decided_in_this_method": true, "net_moment_μB_per_formula_unit": 1.0, "magnetisation_T": 0.084, "site_moments_μB": {"Os": 0.46}, "spin_polarisation_at_fermi_level_percent": 100, "whole_band_gap_of_the_insulating_spin_eV": 1.69, "with_spin_orbit": {"sizes_of_spin_moments_μB": {"Os": 0.42}, "net_spin_moment_μB_per_formula_unit": 0.92}, "without_it_on_the_same_k_points": {"sizes_of_spin_moments_μB": {"Os": 0.46}, "net_spin_moment_μB_per_formula_unit": 1.0}, "list_of_orders": [{"order": "parallel spins", "energy_meV_per_magnetic_atom": 0}, {"order": "spins opposed in half of the Os–Os pairs at 5.69 Å and none at 5.96 Å", "energy_meV_per_magnetic_atom": 22}, {"order": "spins opposed in 1/3 of the Os–Os pairs at 5.69 Å and 2/3 at 5.96 Å", "energy_meV_per_magnetic_atom": 29}, {"order": "spins opposed in half of the Os–Os pairs at 5.69 Å and 2/3 at 5.96 Å", "energy_meV_per_magnetic_atom": 33}, {"order": "spins opposed in all of the Os–Os pairs at 5.69 Å and none at 5.96 Å", "energy_meV_per_magnetic_atom": 39}]}, "ground_state": {"method": "r²SCAN", "program": "dft", "energy_above_hull_meV_per_atom": 97}, "notes_on_the_results": {"notes": ["By their coarse meshes of k-points, the list's energies can be several meV off.", "This is the lowest state found from nine collinear starts. The list's distances and energies, per Os, are from rougher runs with fewer k-points, on the structure relaxed from parallel spins. With the two compared states relaxed and with the full k-points, the best other state lies 22 meV per Os higher. The list leaves out further states, from +48 up.", "The Os ions lie on a symmetry axis and, by a rough count from the net moment, may have their d level partly filled. Uniform strains that split it led to no clearly lower state, but no run started from a Jahn–Teller distortion that alternates from ion to ion. So r²SCAN could have missed a gap that needs such a distortion, or an order of the orbitals or charges.", "It is a half-metal, with its gap in the minority spin."]}}